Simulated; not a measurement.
{"formula": "Sc2CoPt", "space_group": "P4/mmm", "property": "Bader charges", "method": {"name": "r²SCAN, with Bader's analysis of the density", "program": "our DFT code", "known_error": "In our tests on over 100 crystals, our DFT code's and VASP's mean charges of an element differed by 0.01 e in the median, and by about 0.3 e at most, in perchlorates, where our DFT code's match a calculation with all the electrons."}, "notes": ["A Bader charge is not an oxidation state: in a salt it's usually smaller, and in an alloy it also counts how the atoms share the space.", "Our own script averages the atoms' charges, and gives any maximum of the density on a bond between two like atoms of a non-metal or metalloid to those atoms.", "Electrons between the atoms, as in an electride, count as an atom's unless the density has a maximum there.", "The values leave out spin–orbit coupling.", "The remaining notes are on the crystal's structure and ground state.", "r²SCAN puts the magnetic metals Cr, Fe and Co too low in energy beside many of their compounds, so one that has been made can seem unstable, most of all where that element is among its competing phases.", "r²SCAN can give a metal moments that are too large, or that the real one lacks, and can choose the wrong order."], "structure": {"cell": {"a": 3.235, "c": 6.373}, "sites": [["Sc", "2g", 0, 0, 0.2401], ["Co", "1c", 0.5, 0.5, 0], ["Pt", "1d", 0.5, 0.5, 0.5]], "relaxed_in": "r²SCAN", "starting_structure": "a calculated one from the Alexandria database"}, "values": {"mean_charges_e": {"Sc": 1.55, "Co": -1.36, "Pt": -1.75}, "mean_basin_volumes_Å3": {"Sc": 10.4, "Co": 20.5, "Pt": 25.3}}, "ground_state": {"method": "r²SCAN", "program": "our DFT code", "energy_above_hull_meV_per_atom": 9, "magnetic_order": "ferromagnetic"}, "notes_on_the_results": {"notes": ["The remaining notes are on the crystal's structure and ground state.", "The crystal lies 9 meV per atom above another structure of this formula, one from the Materials Project in space group Fm-3m."]}, "run_times": {"this_property": ["Our DFT code, r²SCAN single point with Bader charges (4 atoms, 3,150 k-points, spin-polarised): 70 s on 4 vCPUs (AMD EPYC)."]}}